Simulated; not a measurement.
{"property": "adsorption energy", "adsorbate": "Co(EtCp)2", "adsorbate_name": "bis(ethylcyclopentadienyl)cobalt", "adsorbate_formula": "C14H18Co", "surface": "bare Cu(111)", "series": ["Adsorption of compounds of Co on bare Cu(111), changing the ligands", "Adsorption of the compounds M(EtCp)2 on bare Cu(111), changing the central atom M", "Adsorption of Co(EtCp)2 on the metals, nitrides and oxides that meet in selective deposition, changing the surface"], "definition": "The energy of the slab with one adsorbate, less those of the relaxed clean slab and the free adsorbate, so that a negative one means binding. It has no zero-point, thermal or spin–orbit term.", "method": "Plane-wave PAW DFT, with a dipole correction and Gaussian smearing of 0.2 eV, extrapolated to none. r²SCAN+rVV10 relaxed the slabs at a cutoff of 570 eV with a shifted 2×2 mesh, and their energies are single points with a shifted 3×3 mesh. rev-vdW-DF2 and vdW-DF2 each relaxed the lowest structure and its references again, with no search of its own (so a looser form may be lower in it) and with the slab scaled to its own lattice, at 510 eV (570 for vdW-DF2). The free adsorbate is in a box, at Γ with 0.01 eV of smearing, relaxed from a conformer that the learned potential OrbMol chose. The DFT code's cutoffs are the middle of a smooth edge, and its single points have its search for lower electronic states. The slab's runs have no spin, and that with the adsorbate was tested for a magnetic state.", "slab": "The slab was cut from the bulk crystal, with 4 atomic layers. The lowest 2 are held at the bulk's places. Its pattern was then repeated in a wider cell. Its cell has 108 Cu, and one adsorbate on one side, which is 0.67 per nm².", "search": "The learned potential PET-MAD with D3 and another learned potential proposed poses from 240 starts and 48 further moves. DFT took a few steps in 14 trials, and went on to relax 4. The search was for the whole molecule, and didn't look for its reactions, whose products may lie much lower. A further search with PET-MAD, from 80 more starts, let the molecule's ligands slip on its metal, and DFT's trials include its best whole poses. Starts were put in contact, so a barrier may lie between the gas and a structure here.", "known_errors": "Against 16 measured energies of NH₃ and small organic molecules on Cu, Ag, Au and Pt, r²SCAN+rVV10 failed our check. It missed them by 0.22 eV on average (31% of their mean), always binding too strongly, and changes between like cases by 0.22 eV (42%). The other methods' errors in the energies were 11% in rev-vdW-DF2, 34% in vdW-DF2 and 55% in RPBE (4 cases). None of those adsorbates had Co. Against the RPA on its own structures, on Cu, Ru, Mo and TiN, r²SCAN+rVV10 bound molecules more strongly by 0.42 eV on average (44%, in 38 cases), and atoms and radicals by 0.45 eV (12%, in 17). rev-vdW-DF2 did so by 21% and 13%. In 70 random cases, two searches that were at least as thorough as this one differed by over 0.05 eV in five (by up to 1.2 eV, or about 50%), and in a sixth only one of them found a minimum with the molecule whole. So a lower structure is missed in a few per cent or more. In 25 cases, 1.3 to 2 times the area moved the energy by 0.02 eV on average (1%), and 0.19 at most. On ten metallic faces two more held layers moved CO's and O's energies by 0.06 eV on average (2%), and by 0.13 at most.", "notes": ["Relaxed again without the slab, the molecule ended 0.03 eV below its first form in r²SCAN+rVV10, and the energies count from that lower one, which needn't be the lower in the other functionals."], "adsorption_energy_eV": {"r²SCAN+rVV10": -1.66, "rev-vdW-DF2": -1.55, "vdW-DF2": -1.09}, "agreement": "The 3 functionals agree on the sign. They span 0.57 eV, or 34% of r²SCAN+rVV10's value.", "log10_of_the_desorption_rate_per_s": {"about": "Only an estimate, which takes the binding energy for the barrier. Its prefactor of 1e16 per second is assumed, and could be off by two or three powers of ten. Each 0.1 eV of error in the energy is about another, and r²SCAN+rVV10 mostly binds too strongly, so the true rate is probably higher, and may lie outside the range. A reaction may come first.", "150 °C": {"r²SCAN+rVV10": -4, "range_over_the_functionals": [-4, 3]}, "300 °C": {"r²SCAN+rVV10": 1, "range_over_the_functionals": [1, 6]}}, "in_r²SCAN+rVV10": {"geometry": {"about": "A bond here is a distance within 0.4 Å of the sum of two covalent radii, or 0.3 Å with H.", "binding": "No atom of it is within bonding distance of the surface, and it has no ordinary hydrogen bond.", "pair_that_comes_nearest_to_a_bond_ang": {"adsorbate C to surface Cu": 2.82}, "height_of_its_lowest_C_over_the_outermost_Cu_ang": 2.71, "its_most_changed_bonds_free_and_adsorbed_ang": {"Co–C": [[2.125, 2.04], [2.113, 2.034], [2.119, 2.043], [2.102, 2.03]], "C–C": [[1.408, 1.43], [1.408, 1.43], [1.417, 1.431], [1.446, 1.432]]}, "largest_move_in_the_slab_but_for_H_ang": {"Cu": 0.03}, "shortest_distance_to_its_periodic_images_ang": 6.34}, "parts_of_the_energy_eV": {"straining_the_slab": 0.01, "straining_the_adsorbate": 0.23, "between_its_periodic_images_without_the_slab": -0.01, "joining_the_two_in_those_shapes": -1.89}, "rVV10's_term_within_the_whole_eV": -0.73, "bader_charges_e": {"net_on_the_adsorbate's_atoms": 0.52}, "dipole_of_the_free_adsorbate_debye": 0.55, "work_function_clean_and_covered_eV": [4.94, 2.91], "d_band_centre_of_the_clean_site_from_the_fermi_level_eV": {"Cu": -2.6}, "moments_muB": {"free_adsorbate": 1.0, "clean_slab": 0.0, "slab_with_the_adsorbate": 0.0, "of_which_on_the_adsorbate_by_hirshfeld": 0.0}, "other_relaxed_structures": [{"binding": "No atom of it is within bonding distance of the surface, and it has no ordinary hydrogen bond.", "energy_from_the_same_zero_eV": -1.62}], "structure": {"about": "In Å, from the slab's nearest atom, with z along the outward normal.", "cell_ang": [[13.081, 0.0, 0.0], [-6.541, 11.329, 0.0], [0.0, 0.0, 30.0]], "adsorbate": ["Co -0.78 -3.09 4.62", "C -1.96 -1.97 3.38", "C -0.60 -1.58 3.24", "C -0.06 -0.20 3.43", "C 1.45 -0.13 3.62", "C 0.13 -2.74 2.83", "C -0.78 -3.84 2.73", "C -2.08 -3.36 3.07", "H -2.77 -1.33 3.69", "H -0.59 0.28 4.26", "H -0.33 0.37 2.53", "H 1.77 0.91 3.74", "H 1.78 -0.69 4.49", "H 1.97 -0.52 2.74", "H 1.20 -2.79 2.69", "H -0.52 -4.86 2.51", "H -2.98 -3.95 3.11", "C -0.34 -4.69 5.79", "C 0.73 -3.75 5.83", "C 2.16 -3.98 5.45", "C 2.38 -5.12 4.47", "C 0.18 -2.52 6.32", "C -1.21 -2.71 6.58", "C -1.53 -4.05 6.24", "H -0.27 -5.70 5.42", "H 2.57 -3.05 5.05", "H 2.72 -4.18 6.37", "H 1.84 -4.96 3.53", "H 2.06 -6.08 4.88", "H 3.44 -5.21 4.22", "H 0.72 -1.59 6.44", "H -1.90 -1.95 6.92", "H -2.51 -4.50 6.28"], "nearest_atoms_of_the_slab": ["Cu 0.00 0.00 0.00", "Cu 0.01 -5.05 -0.01", "Cu 0.01 -2.52 0.01", "Cu 2.19 -1.26 0.01", "Cu 2.19 -3.79 0.01", "Cu -2.19 -3.79 0.01", "Cu -2.18 1.25 0.02", "Cu 2.18 1.25 0.02", "Cu 0.00 2.51 0.02", "Cu -2.18 -6.31 0.01", "Cu -2.19 -1.26 0.01", "Cu -4.36 -5.04 0.02", "Cu 4.36 -0.01 0.02", "Cu -4.36 -2.52 0.02", "Cu 0.00 -7.56 0.02", "Cu 2.18 -6.30 0.03"]}}, "as_the_other_functionals_relaxed_it": {"rev-vdW-DF2": {"lattice_longer_by_percent": 1.3, "distance_from_its_C_to_Cu_ang": 2.87}, "vdW-DF2": {"lattice_longer_by_percent": 5.4, "distance_from_its_C_to_Cu_ang": 3.17}}, "orbital_levels_from_the_vacuum_eV": {"about": "An empty level within 1.2 eV of the vacuum is left out.", "r²SCAN+rVV10": {"free_adsorbate": {"highest_filled": -2.93, "lowest_empty": -2.05}}}, "runs_below": "They are those on the slab with its adsorbate, and any that ran out of memory. The references' had like inputs, and are left out with their warnings. The first steps were stopped after six on purpose, which the DFT code can call a failure.", "run_times": ["run in the DFT code that needed more memory, 4 runs: 24 to 177 s each on 8 vCPUs (AMD EPYC).", "relaxations with a learned potential, and not DFT (141 atoms): 39 s on one shared H100.", "search for poses with the learned potential PET-MAD-S 1.6.0 and D3, 2 runs (141 atoms): 1,373 to 2,834 s each on 16 vCPUs (AMD EPYC, Intel Xeon).", "r²SCAN+rVV10 first steps from several poses in the DFT code, 4 runs (141 atoms): 2,060 to 5,095 s each on 16 vCPUs (AMD EPYC, Intel Xeon).", "run in the DFT code that needed more memory: 1,961 s on 16 vCPUs (AMD EPYC).", "r²SCAN+rVV10 relaxation (141 atoms): 704 s on 32 vCPUs (AMD EPYC).", "r²SCAN+rVV10 relaxation, 3 runs (141 atoms): 486 to 2,215 s each on 16 vCPUs (AMD EPYC, Intel Xeon).", "r²SCAN+rVV10 single point, 3 runs (141 atoms): 1,051 to 1,724 s each on 32 vCPUs (AMD EPYC).", "r²SCAN+rVV10 single point (141 atoms): 778 s on 16 vCPUs (AMD EPYC).", "rev-vdW-DF2 relaxation (141 atoms): 455 s on 8 vCPUs (AMD EPYC).", "rev-vdW-DF2 single point (141 atoms): 89 s on 32 vCPUs (AMD EPYC).", "vdW-DF2 relaxation (141 atoms): 1,048 s on 16 vCPUs (AMD EPYC).", "vdW-DF2 single point (141 atoms): 117 s on 32 vCPUs (AMD EPYC)."]}